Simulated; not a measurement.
{"formula": "AgCuS", "space_group": "Cmcm", "property": "relaxed structure and formation energy", "method": {"name": "r²SCAN", "program": "dft", "known_error": "On compounds other than oxides and halides in our tests, it missed measured formation enthalpies by 0.06 eV per atom and volumes by 1.6% on average. Its competing phases and elements may have used one too. Put on one zero, their energies agreed within 0.13 meV per atom in nine of ten, but about one magnetic run in fifty ended in another state."}, "notes": ["A learned potential took the relaxation's first steps, and DFT finished it. No distortion of lower symmetry was looked for, except any that an order of spins or orbitals brings, so the crystal may be unstable against one.", "The hull is built from a list of measured and predicted phases of these elements, in the same method. Most of those were relaxed by a learned potential and then loosely by DFT, which in a few left the potential's cell as it was.", "In our tests the cohesive energies of 22 transition metals missed by 0.4 eV per atom on average, and a compound carries its elements' errors in proportion.", "The formation energy is relative to fcc Ag, fcc Cu and orthorhombic S₈.", "r²SCAN puts Cu's and Ag's filled d levels too high, so such a compound's gap is typically 0.6 to 1.1 eV too narrow, and can close."], "caution": "Some of these results are doubtful; see the notes after them.", "structure": {"cell": {"a": 3.93, "b": 6.766, "c": 8.273}, "sites": [["Ag", "4a", 0, 0, 0], ["Cu", "4c", 0, 0.4709, 0.25], ["S", "4c", 0, 0.8071, 0.25]], "relaxed_in": "r²SCAN", "before_relaxation": {"source": "a measured one from the Crystallography Open Database", "space_group": "Cmcm", "cell": {"a": 4.06, "b": 6.66, "c": 7.99}, "sites": [["Ag", "4a", 0, 0, 0], ["Cu", "4c", 0, 0.46, 0.25], ["S", "4c", 0, 0.8, 0.25]]}}, "values": {"formation_energy_eV_per_atom": -0.178, "energy_above_hull_meV_per_atom": 17, "cohesive_energy_eV_per_atom": 3.42, "band_gap_eV": 0.4, "gap_is_direct": false, "least_direct_gap_eV": 0.42, "density_g_per_cm3": 6.14, "volume_Å3_per_atom": 18.33, "magnetic_order": "none", "dimensions_of_bonding": 3, "is_polar": false, "nearest_neighbours_Å": {"Cu–S": 2.26, "Ag–S": 2.45}, "neighbours": {"Ag": "2 S at 2.45 Å (180° apart) and 4 Cu at 2.86 Å", "Cu": "3 S (2 at 2.26 and 1 at 2.28 Å) and 4 Ag at 2.86 Å [CuS₃ trigonal plane]", "S": "3 Cu (2 at 2.26 and 1 at 2.28 Å) and 2 Ag at 2.45 Å [distorted SCu₃Ag₂ square pyramid]"}, "shortest_distances_of_other_pairs_Å": {"Ag–Ag": 3.91, "Cu–Cu": 3.91}, "lowest_mixture_of_other_formulas": [{"formula": "CuS", "space_group": "R-3m", "share_of_atoms": 0.667, "formation_energy_eV_per_atom": -0.293, "structure_is_from": "our own calculations"}, {"formula": "Ag", "share_of_atoms": 0.333}], "energy_above_that_mixture_meV_per_atom": 17}, "measured": ["Measured at an unlisted temperature: a = 4.060 Å, b = 6.660 Å and c = 7.990 Å (Zeitschrift für Kristallographie 106, 299, 1955; COD 8103391). The relaxed volume is 1.8% larger. In the measured cell, the relaxed fractional coordinates put every atom within 0.08 Å of its measured place.", "The measured hardness is 0.294 GPa, a Vickers hardness under 0.98 N, ranging to 0.314 GPa, by indentation (quoted on the web site msaweb.org).", "The measured thermal conductivity of the lattice is about 0.5 W/(m K), over a range that takes in superionic phases above 361 K, from 300 to 550 K (quoted by Guin and Biswas, Physical Chemistry Chemical Physics, 2015).", "Measured on AgCuS (room-temperature orthorhombic (beta), Cmc21): band gap 0.9 eV (optical diffuse reflectance).", "Measured on AgCuS (room-temperature orthorhombic (beta), Cmc21): band gap 1.25 eV (powder, 300 K, diffuse reflectance).", "Measured: density 6.194 g/cm³ (stromeyerite, X-ray density).", "Measured: density 6.26 g/cm³ (stromeyerite, calculated from X-ray cell).", "Measured: density 6.26 g/cm³ (stromeyerite).", "Measured: volume 18.00 Å³/atom (diffraction)."], "notes_on_the_results": {"notes": ["With a gap as narrow as this crystal's, r²SCAN can put the wrong valley lowest, as it does in Ge.", "Through its 3 S, Cu shares corners with 6 Cu (Cu–S–Cu 119 to 121°). That count leaves out Ag.", "The CuS in the mixture lies 8 meV per atom below a measured form, which is in space group P6_3/mmc (COD 9009723).", "Another structure of this formula, one from the Materials Project in space group Pnma, lies 1 meV per atom below the crystal, which counts as a tie, and its volume is about 3% smaller.", "The relaxed crystal is itself among the listed phases, one from the Materials Project, and the Materials Project or the COD lists a sample in its space group.", "No moments survive from a start with parallel spins.", "The band gap is indirect, from Γ to a point near k = (0, 0.07, 0). At their nearest, the two edges' k-points lie 0.06 Å⁻¹ apart. The least direct gap lies at a point near k = (0, 0.07, 0). Here k is in the reciprocal axes of the conventional cell."]}, "run_times": {"relaxation_and_ground_state": ["r²SCAN single point, 3 runs (6 atoms): from 8 s (108 k-points, spin-polarised) to 13 s (512 k-points) on 4 vCPUs (AMD EPYC), summing to 30 s.", "r²SCAN relaxation (6 atoms, 192 k-points, 6 steps): 16 s on 4 vCPUs (AMD EPYC).", "r²SCAN single point with band energies, 3 runs (6 atoms, 216 k-points): from 7 s (bands at 11 k-points) to 15 s (bands at 193 k-points) on 4 vCPUs (AMD EPYC), summing to 30 s.", "Together these used 5.1 vCPU-minutes."]}}